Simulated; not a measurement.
{"formula": "ZnS", "space_group": "P6_3mc", "property": "a calculation that gave no result", "of": {"calculation": "a search for hops corrected by DFT", "settings": {"ion": "Zn", "by": "vacancy", "directions": 1}}, "method": {"name": "a search for hops corrected by DFT, for the crystal as relaxed in r²SCAN", "program": "UPET 0.3.1, and the DFT code"}, "notes": ["The remaining notes are on the crystal's structure and ground state.", "The gap in r²SCAN is typically 20 to 30% too narrow, by our tests."], "structure": {"cell": {"a": 3.81, "c": 24.913}, "sites": [["Zn", "2a", 0, 0, 0], ["Zn", "2b", "1/3", "2/3", 0.1249], ["Zn", "2b", "1/3", "2/3", 0.3751], ["Zn", "2b", "1/3", "2/3", 0.75], ["S", "2a", 0, 0, 0.0937], ["S", "2b", "1/3", "2/3", 0.2186], ["S", "2b", "1/3", "2/3", 0.4688], ["S", "2b", "1/3", "2/3", 0.8438]], "relaxed_in": "r²SCAN", "starting_structure": "a measured one from the Crystallography Open Database"}, "ground_state": {"method": "r²SCAN", "program": "dft", "energy_above_hull_meV_per_atom": 0, "magnetic_order": "none"}, "notes_on_the_results": {"notes": ["No barrier is given for Zn by vacancies, since DFT didn't settle the saddle in 10 steps from the learned potential's structure. The search ran in the learned potential PET-MAD, in a supercell of 64 atoms that repeats every 7.6 Å, with the crystal's lattice held. The vacancy is made by removing Zn²⁺, against a uniform background charge. As the potential relaxes it in this supercell, without DFT, the vacancy is lowest at Zn3. It is 0.58 eV higher at Zn2. A plain vacancy at Zn1 or Zn4 isn't stable. In r²SCAN, Zn2 is the lowest, and Zn3 is 0.04 eV higher. As DFT relaxed Zn3, an atom moved 1.0 Å, so its energy may be another form's. Energies are counted from the vacancy's lowest form, and the potential's values, in the same supercell, are in brackets. Those values and all of the potential's other figures below come from structures that the potential relaxed and DFT didn't. The potential's figures are counted from its own lowest form, which it puts 0.58 eV below the one that is lowest in r²SCAN. The vacancy's hop calculated in r²SCAN is one from Zn2 to Zn2, of 3.81 Å along a, with its saddle at 1.84 eV (1.07). DFT's steps broke off before they had settled the saddle at 1.84 eV, so that energy is only the last step's, and is no result. The potential's own energies, on structures that it relaxed and DFT didn't, give 1.07 eV in this supercell. Taken as they stand, DFT's give a path in the ab plane at 1.84 eV. That figure comes from a run that broke down, so it is no result. The potential's own figures are also in doubt, since the vacancy's forms shift against each other by 0.58 eV between supercells of 64 and 256 atoms. Within one search, any second potential only recalculates the energies, with no atom moved, and its figures aren't given here."]}, "run_times": {"this_calculation": ["The learned potential PET-MAD, relaxations and nudged elastic bands for a vacancy's hops, then single points of the smaller cell in PET-OMat (63 atoms, at least 2 paths, minima and saddles relaxed again with 255 atoms): 14 min on 16 vCPUs (AMD EPYC).", "The learned potential PET-MAD, finite-difference Hessian to precondition DFT's steps, 3 runs (63 atoms): 61 to 64 s each on 4 vCPUs (AMD EPYC), summing to 3.1 min.", "r²SCAN single point, 22 runs (63 atoms, 1 k-point, charged cell): 19 to 29 s each on 4 vCPUs (AMD EPYC), summing to 8.2 min.", "Together these used 4.4 vCPU-hours."]}}